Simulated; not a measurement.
{"material": "amorphous Ni₇₈P₁₄W₈", "nominal_atomic_percent": {"Ni": 78, "P": 14, "W": 8}, "how_its_cells_were_made": "The learned potential PET-MAD-S 1.6 cooled 6 melts of about 100 atoms (starting temperature 1700 to 2300 K) at 19 to 26 K/ps, with its pressure corrected to DFT's, to 45% of their starting temperature, and then to 300 K in a few ps. VASP, in r²SCAN at one k-point, with collinear spin from a ferromagnetic start, then relaxed each glass's atoms and volume at 0 K. So fast a quench leaves more disorder than a real glass has, and the composition may really crystallise or unmix.", "cell": "Number 6 of 6. One cell's values scatter about the glass's.", "atoms_in_the_cell": {"Ni": 78, "P": 14, "W": 8}, "structure": {"method": "A learned potential's quench, relaxed in r²SCAN by VASP.", "cubic_cell_side_angstrom": 10.363, "positions_angstrom": {"Ni": [[5.71, 2.32, 9.56], [7.45, 7.65, 5.48], [5.02, 3.09, 4.4], [0.97, 9.19, 0.69], [9.04, 6.09, 8.84], [8.9, 9.68, 1.56], [10.06, 7.36, 1.93], [7.58, 7.51, 1.76], [8.65, 5.62, 0.88], [9.3, 8.06, 10.17], [6.78, 4.68, 4.1], [3.04, 9.58, 2.17], [9.77, 0.31, 9.67], [4.73, 0.44, 0.79], [6.3, 9.65, 6.79], [4.32, 6.17, 7.55], [2.05, 1.63, 7.5], [4.09, 4.03, 6.31], [1.07, 6.82, 3.83], [8.35, 5.55, 6.29], [3.82, 2.59, 0.59], [2.28, 4.63, 0.67], [10.33, 2.8, 3.33], [8.86, 9.95, 6.33], [5.78, 7.19, 10.09], [0.0, 8.71, 7.95], [0.4, 2.23, 5.69], [7.92, 9.2, 8.56], [1.58, 2.32, 9.92], [3.83, 10.08, 7.06], [8.16, 3.82, 8.3], [10.07, 3.32, 0.77], [4.38, 5.48, 4.21], [2.03, 7.16, 1.38], [8.34, 3.98, 2.54], [10.2, 2.43, 8.23], [5.27, 0.73, 5.0], [7.41, 3.6, 0.32], [3.4, 7.64, 3.6], [3.22, 1.8, 5.54], [7.16, 9.8, 4.46], [9.48, 0.57, 4.01], [8.78, 3.59, 4.9], [3.44, 6.25, 9.76], [5.08, 4.62, 0.07], [5.63, 10.07, 9.04], [7.53, 1.29, 8.07], [0.77, 4.57, 9.05], [5.81, 4.38, 8.09], [3.65, 1.07, 9.12], [7.24, 2.08, 4.01], [4.36, 6.45, 1.63], [6.44, 5.36, 1.91], [0.45, 4.97, 2.46], [0.79, 9.2, 3.28], [6.02, 2.72, 2.0], [5.36, 8.63, 1.57], [6.37, 0.35, 2.44], [6.05, 7.16, 3.59], [4.1, 4.05, 2.34], [3.22, 9.85, 4.66], [1.05, 10.13, 5.73], [1.25, 7.3, 9.43], [10.04, 7.89, 5.47], [0.32, 4.89, 4.96], [1.96, 2.71, 2.04], [5.95, 5.68, 5.94], [1.64, 1.17, 3.84], [8.81, 8.55, 3.6], [6.81, 3.29, 6.22], [7.23, 0.73, 0.19], [1.77, 10.01, 8.89], [2.56, 6.09, 5.74], [2.51, 8.01, 7.43], [1.7, 3.95, 6.82], [0.45, 0.87, 1.79], [0.33, 6.18, 7.07], [6.7, 7.02, 7.82]], "P": [[1.93, 8.18, 5.28], [7.2, 8.93, 0.22], [2.66, 5.64, 2.81], [0.33, 5.84, 0.39], [5.08, 9.28, 3.6], [7.32, 1.1, 5.92], [2.38, 0.61, 0.6], [8.72, 2.21, 9.76], [8.73, 7.59, 7.22], [9.81, 4.05, 6.85], [7.06, 5.47, 9.56], [4.77, 8.26, 8.16], [2.25, 5.81, 7.97], [0.13, 0.46, 7.52]], "W": [[8.77, 6.15, 3.74], [4.84, 7.9, 5.71], [8.53, 1.67, 2.01], [5.11, 1.86, 7.26], [3.97, 1.48, 2.98], [2.38, 3.69, 4.32], [3.44, 3.62, 8.73], [3.46, 8.68, 10.18]]}}, "density": {"method": "The volume that VASP's r²SCAN gave after the learned potential's quench.", "known_error": "Against 31 measured amorphous metals it was 3% high on average, and its root-mean-square error in a change was 9%.", "g_per_cm3": 9.67}}